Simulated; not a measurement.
{"formula": "InI", "space_group": "Cmcm", "property": "the gap and the moments in a hybrid functional", "method": {"name": "a hybrid functional, starting from the crystal as relaxed in r²SCAN+rVV10", "program": "dft", "settings": {"hybrid": "B3LYP"}, "run_in": "B3LYP", "as_run": ["The DFT code calculated the crystal as relaxed in r²SCAN+rVV10, with no atom moved, in B3LYP, which has 20% exact exchange at every range, with parameters fitted to molecules."], "in_general": "Bands and any moments are made self-consistent in the hybrid from the ground state's magnetic order, with atoms held and without spin–orbit coupling. The less a crystal screens, the more exact exchange it needs. In our tests against 125 nonmagnetic solids' measured gaps, HSE06 was mostly nearer where PBE0 gave under 5 eV, which averaged 0.5 too wide. PBE0 was nearer above. Beyond 6.5 eV both fell short. The DFT code gives the levels and the moments, and our own scripts find the band edges among them.", "caveats": ["Spin–orbit coupling, which is left out, may narrow this gap. In our tests on 207 iodides, pooled over methods from PBE and r²SCAN to hybrids and G₀W₀, it took 0.2 eV off the gap in the median, and up to 0.5."]}, "notes": ["The DFT code calculated the crystal as relaxed in r²SCAN+rVV10, with no atom moved, in B3LYP, which has 20% exact exchange at every range, with parameters fitted to molecules."], "values": {"band_gap_by_B3LYP_in_eV": 2.04}, "structure": {"cell": {"a": 4.831, "b": 12.653, "c": 4.711}, "sites": [["In", "4c", 0, 0.0995, 0.25], ["I", "4c", 0, 0.353, 0.25]], "relaxed_in": "r²SCAN+rVV10", "starting_structure": "a measured one from the Crystallography Open Database"}, "notes_on_the_results": {"notes": ["Band gap (B3LYP): 2.04 eV, indirect, from a point near k = (0.56, 0, 0) to a point near k = (0, 1, 0.32). The least direct gap is 2.19 eV, at a point near k = (0, 1, 0.32). Spin–orbit coupling, which is left out, may narrow this gap. In our tests on 207 iodides, pooled over methods from PBE and r²SCAN to hybrids and G₀W₀, it took 0.2 eV off the gap in the median, and up to 0.5. r²SCAN+rVV10's own gap is 1.23 eV, and its least direct gap is 1.40 eV. Here k is in the reciprocal axes of the conventional cell."]}, "run_times": {"this_calculation": ["B3LYP single point with band energies (4 atoms, 162 k-points, bands at 9 k-points): 91 s on 16 vCPUs (AMD EPYC)."]}}